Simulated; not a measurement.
{"formula": "Ba10Sr6Ca", "space_group": "P-31m", "property": "Bader charges", "method": {"name": "r²SCAN, with Bader's analysis of the density", "program": "our DFT code", "known_error": "In our tests on over 100 crystals, our DFT code's and VASP's mean charges of an element differed by 0.01 e in the median, and by about 0.3 e at most, in perchlorates, where our DFT code's match a calculation with all the electrons."}, "notes": ["Sites are numbered by element in the order of the structure's list, and are given only where an element's atoms differ by 0.05 e or more.", "A range is over the atoms of one site, which the magnetic order or its distortion makes unlike.", "A Bader charge is not an oxidation state: in a salt it's usually smaller, and in an alloy it also counts how the atoms share the space.", "Our own script averages the atoms' charges, and gives any maximum of the density on a bond between two like atoms of a non-metal or metalloid to those atoms.", "Electrons between the atoms, as in an electride, count as an atom's unless the density has a maximum there."], "caution": "The crystal's structure or ground state is in some doubt; see the notes after the results.", "values": {"mean_charges_e": {"Ba": 0.25, "Sr": -0.28, "Ca": -0.85}, "charges_of_unlike_sites_e": {"Ba1": -0.06, "Ba2": 0.35, "Ba3": {"from": 0.3, "to": 0.39}}, "mean_basin_volumes_Å3": {"Ba": 59.3, "Sr": 65.9, "Ca": 83.8}}, "structure": {"cell": {"a": 12.011, "c": 8.59}, "sites": [["Ba", "2c", "1/3", "2/3", 0], ["Ba", "2d", "1/3", "2/3", 0.5], ["Ba", "6k", 0.3014, 0, 0.3351], ["Sr", "6k", 0.3471, 0, 0.846], ["Ca", "1a", 0, 0, 0]], "relaxed_in": "r²SCAN", "starting_structure": "a calculated one from the Alexandria database"}, "ground_state": {"method": "r²SCAN", "program": "our DFT code", "energy_above_hull_meV_per_atom": 54, "magnetic_order": "antiferromagnetic", "kind_of_order_is_decided_in_this_method": false}, "notes_on_the_results": {"notes": ["The remaining notes are on the crystal's structure and ground state.", "The magnetic order is undecided, since the orders that were compared may have ended in different structures or states. DFT often gives a metal weak moments that the real one lacks, so this one's may not be real.", "In its magnetic order, a distortion strains the crystal by up to 2.7% and shifts atoms by up to 0.05 Å, which is averaged out in the structure that is given."]}, "run_times": {"this_property": ["Our DFT code, r²SCAN single point with Bader charges, with its SCF unconverged (34 atoms, 48 k-points, spin-polarised): 16 min on 16 vCPUs (AMD EPYC).", "Our DFT code, r²SCAN single point with Bader charges (34 atoms, 48 k-points, spin-polarised): 21 min on 32 vCPUs (Intel Xeon).", "Together these used 16 vCPU-hours."]}}